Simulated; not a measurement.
{"formula": "CaLa4Bi5", "space_group": "Immm", "property": "orbital make-up of the electronic states", "method": {"name": "r²SCAN+rVV10, with Löwdin's projections of the states", "program": "our DFT code", "known_error": "In our tests on 61 crystals, our DFT code and VASP agreed within 0.05 eV on a centre and 1 point on a share nine times in ten, but another choice of orbitals often changes a share by 10 to 60% of itself, and typically moves a centre by 0.1 eV, or by 0.3 for an early metal's d and 0.7 for a metal's p."}, "notes": ["Our DFT code projects the states on free atoms' orbitals, made orthogonal by Löwdin's method, and our own script averages over energy, so counts and shares are approximate.", "A shell's centre is the mean energy of the middle 80% of its filled states, over all its element's atoms, and its marks are the means around their 10% and 90% points. Its count includes its share of the bonds, so a formally empty shell has one too.", "Energies are from the Fermi level, and states are counted down to −12 eV, or −17 for La 5d, Bi 6s and Bi 6p. A shell may have gaps between its marks, so its centre is a mean and needn't be a level. Weight in a distant band can pull a mark far out, and the centre too.", "Densities of states are of both spins, and are converged to about 5%, except beside narrow peaks and in dips. Those at the Fermi level are averaged over about 0.1 eV, so beside a steep edge they take in its tail.", "The rest of the states lies in shells that aren't named, such as most elements' outer s, or in no orbital, as between the atoms. Most metals' empty p shells aren't projected on, so their neighbours' counts and shares take in part of that weight.", "The empty d shell of Ca is projected on for the shares, and not for the counts.", "The d shells of Ca and La are wide enough to take in part of the neighbours' states, so their weight in the filled states and at the Fermi level can be too high.", "The f shell of La is empty in the free atom, so its count is mixed in from other states, and its weight in the filled states and at the Fermi level depends much on the projection.", "These states are calculated without spin–orbit coupling, which would split Bi 6p."], "structure": {"cell": {"a": 4.68, "b": 6.607, "c": 23.288}, "sites": [["Ca", "2a", 0, 0, 0], ["La", "4i", 0, 0, 0.1983], ["La", "4i", 0, 0, 0.4015], ["Bi", "2d", 0.5, 0, 0.5], ["Bi", "4j", 0.5, 0, 0.0999], ["Bi", "4j", 0.5, 0, 0.3001]], "relaxed_in": "r²SCAN+rVV10", "starting_structure": "a calculated one from the Alexandria database"}, "values": {"filled_shells": {"La 5d": {"electrons_per_atom": 2.0, "centre_eV": null, "lower_mark_eV": null, "upper_mark_eV": -0.4}, "La 4f": {"electrons_per_atom": 0.1, "centre_eV": -0.7, "lower_mark_eV": -3.2, "upper_mark_eV": -0.1}, "Bi 6s": {"electrons_per_atom": 1.7, "centre_eV": -9.77, "lower_mark_eV": -10.1, "upper_mark_eV": -9.5}, "Bi 6p": {"electrons_per_atom": 3.9, "centre_eV": -1.21, "lower_mark_eV": -2.4, "upper_mark_eV": -0.3}}, "states_at_the_fermi_level_per_eV_per_atom": 0.45, "mean_states_per_eV_per_atom_in_ranges_from_the_fermi_level": {"−1.5 to 0 eV": 1.32, "−0.3 to 0 eV": 0.82, "0 to 0.3 eV": 0.25, "0 to 1.5 eV": 0.18}, "shares_at_the_fermi_level_percent": {"Bi 6p": 68, "La 5d": 17, "La 4f": 8, "Ca 3d": 4, "the rest": 2}, "states_at_the_fermi_level_per_eV_per_atom_of_its_element": {"Ca 3d": 0.19, "La 5d": 0.19, "La 4f": 0.094, "Bi 6s": 0.002, "Bi 6p": 0.61}}, "ground_state": {"method": "r²SCAN+rVV10", "program": "our DFT code", "energy_above_hull_meV_per_atom": 47, "magnetic_order": "none"}, "notes_on_the_results": {"notes": ["Part of La 5d lies far down, among the s bands, which pull its lower mark down to −7.0 eV, and can pull its centre too, which comes out at −1.51 eV, so neither is given as a value.", "Within 1.5 eV of the Fermi level the density of states, per eV and atom and averaged over about 0.1 eV, is highest (2.32) at −1.20 eV. It stays above half of that from −1.38 to −0.58 eV. Within 1.5 eV of the Fermi level it is lowest (0.034) at +0.65 eV.", "The remaining notes are on the crystal's structure and ground state.", "Spin–orbit coupling takes the ground state's density of states at the Fermi level from 0.45 to 0.30 per eV per atom."]}, "run_times": {"this_property": ["Our DFT code, r²SCAN+rVV10 single point with density of states, 2 runs (10 atoms, 8×8×8 k-mesh, 14×14×14 k-mesh for the density of states): 94 s to 2.1 min each on 16 vCPUs (AMD EPYC).", "Of these, the runs added for the analysis of the shells (methods run: r²SCAN+rVV10) used 25 vCPU-minutes.", "Of these, the runs added for the analysis of the Fermi level (methods run: r²SCAN+rVV10) used 33 vCPU-minutes.", "A calculation may also rest on runs that weren't added for it."]}}